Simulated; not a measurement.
{"formula": "Cs2BeF4", "space_group": "Pnma", "property": "band gap", "method": {"name": "HSE06, without phonons or spin–orbit coupling, but for the values that name the coupling", "program": "dft"}, "notes": ["HSE06's band edges were sought on its k-mesh, at points where the ground state's bands lie at or near their edges, and where its own levels pointed to a narrower gap. So a place that symmetry doesn't fix is usually taken from those bands, and is only rough.", "Coordinates of k are in the reciprocal axes of the conventional cell."], "caution": "The crystal's structure or ground state is in some doubt; see the notes after the results.", "structure": {"cell": {"a": 8.155, "b": 6.129, "c": 10.698}, "sites": [["Cs", "4c", 0.0149, 0.25, 0.1878], ["Cs", "4c", 0.3369, 0.25, 0.905], ["Be", "4c", 0.256, 0.25, 0.5838], ["F", "4c", 0.1947, 0.25, 0.4454], ["F", "4c", 0.4458, 0.25, 0.5918], ["F", "8d", 0.1872, 0.0425, 0.6494]], "relaxed_in": "r²SCAN", "starting_structure": "a calculated one from the Materials Project"}, "values": {"band_gap_eV": 9.06, "gap_type": "indirect", "valence_top_at": "near k = (0, 0.29, 0)", "conduction_bottom_at": "Γ", "least_direct_gap_eV": 9.13, "least_direct_gap_at": "Γ", "band_gap_with_spin_orbit_eV": 9.06}, "ground_state": {"method": "r²SCAN", "program": "dft", "energy_above_hull_meV_per_atom": 0, "band_gap_eV": 7.86, "magnetic_order": "none"}, "notes_on_the_results": {"notes": ["Spin–orbit coupling doesn't change the gap in r²SCAN on this structure, and so is taken not to change HSE06's.", "The remaining notes are on the crystal's structure and ground state.", "Learned potentials relaxed some other structures of this formula and put them higher, and DFT didn't calculate them, so one may still be lower."], "on_the_method": {"known_error": "In our tests on 19 halides to which it gave over 6 eV, HSE06 was 2 eV narrower than the measured gap on average."}}, "run_times": {"this_property": ["HSE06 single point with band energies (28 atoms, 12 k-points, bands at 7 k-points): 55 s on 16 vCPUs (AMD EPYC).", "r²SCAN+SOC single point with band energies (28 atoms, 24 k-points, with a search for the band edges over many further k-points): 26 s on 16 vCPUs (AMD EPYC).", "Together these used 22 vCPU-minutes.", "Of these, the runs added for a study of the band edges with spin–orbit coupling (methods run: r²SCAN+SOC) used 6.9 vCPU-minutes.", "A calculation may also rest on runs that weren't added for it."]}}